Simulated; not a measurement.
{"formula": "Sr3Cr2O8", "space_group": "P-1", "property": "orbital make-up of the electronic states", "method": {"name": "r²SCAN+U (U = 1 eV on Cr), with Löwdin's projections of the states", "program": "our DFT code", "known_error": "In our tests on eleven compounds of Cr to Ni, VASP's U, which acts on other orbitals than our DFT code's, gave the d states 1 to 9 points more of the valence edge, in one made the lowest empty state another band's, and moved the d states' centre up by up to 0.4 eV and the anion's p down by up to 0.6 in the five where those were compared, while another choice of orbitals often changes a share by 10 to 60% of itself."}, "notes": ["Our DFT code projects the states on free atoms' orbitals, made orthogonal by Löwdin's method, and our own script averages over energy, so counts and shares are approximate.", "A shell's centre is the mean energy of the middle 80% of its filled states, over all its element's atoms, and its marks are the means around their 10% and 90% points. Its count includes its share of the bonds, so a formally empty shell has one too.", "What a shell has below the lowest energy that is counted, as in the 2s bands of N, O and F, is left out, so its count can be short.", "Energies are from the valence-band top, and states are counted down to −12 eV. A shell may have gaps between its marks, so its centre is a mean and needn't be a level. Weight in a distant band can pull a mark far out, and the centre too.", "The U lowers the filled states of the shell that it acts on and raises the empty ones, so these figures depend on its size.", "The shares of the highest filled and the lowest empty state are means over any states that are degenerate with them. Those within 0.3 eV can differ, since a flatter band nearby can outweigh that state.", "The rest of the states lies in shells that aren't named, such as most elements' outer s, or in no orbital, as between the atoms. Most metals' empty p shells aren't projected on, so their neighbours' counts and shares take in part of that weight.", "The empty d shell of Sr is projected on for the shares, and not for the counts.", "The d shell of Sr is wide enough to take in part of the neighbours' states, so its weight in the filled states can be too high.", "The remaining notes are on the crystal's structure and ground state.", "r²SCAN+U can choose the wrong magnetic order, or give one to a crystal that really has none."], "caution": "The crystal's structure or ground state is in some doubt; see the notes after the results.", "values": {"filled_shells": {"Cr 3d": {"electrons_per_atom": 3.9, "centre_eV": -5.12, "lower_mark_eV": -6.0, "upper_mark_eV": -1.5}, "O 2p": {"electrons_per_atom": 5.0, "centre_eV": -4.12, "lower_mark_eV": -5.7, "upper_mark_eV": -2.6}}, "shares_within_0.3_eV_of_the_valence_band_top_percent": {"Cr 3d": 47, "O 2p": 45, "Sr 4d": 3, "the rest": 4}, "shares_within_0.3_eV_of_the_conduction_band_bottom_percent": {"Cr 3d": 56, "O 2p": 36, "Sr 4d": 3, "the rest": 5}, "shares_of_the_highest_filled_state_percent": {"O 2p": 49, "Cr 3d": 46, "Sr 4d": 1, "the rest": 4}, "shares_of_the_lowest_empty_state_percent": {"Cr 3d": 56, "O 2p": 34, "Sr 4d": 5, "the rest": 5}, "other_spins_edge_below_the_valence_band_top_eV": 2.28, "other_spins_edge_above_the_conduction_band_bottom_eV": 0.87, "top_and_bottom_have_opposite_spins": false}, "structure": {"cell": {"a": 5.575, "b": 7.423, "c": 9.314, "alpha": 69.55, "beta": 89.89, "gamma": 89.78}, "sites": [["Sr", "2i", 0.2051, 0.2482, 0.2522], ["Sr", "2i", 0.2474, 0.6605, 0.4447], ["Sr", "2i", 0.25, 0.8483, 0.0409], ["Cr", "2i", 0.2603, 0.0633, 0.6541], ["Cr", "2i", 0.2608, 0.4405, 0.8421], ["O", "2i", 0.0117, 0.0492, 0.7657], ["O", "2i", 0.0372, 0.4741, 0.7105], ["O", "2i", 0.2177, 0.6144, 0.9158], ["O", "2i", 0.2235, 0.8973, 0.5719], ["O", "2i", 0.2452, 0.2188, 0.9815], ["O", "2i", 0.2873, 0.286, 0.5177], ["O", "2i", 0.4666, 0.5498, 0.2415], ["O", "2i", 0.4925, 0.97, 0.2334]], "relaxed_in": "r²SCAN+U (U = 1 eV on Cr)", "starting_structure": "a calculated one from the Alexandria database"}, "ground_state": {"method": "r²SCAN+U", "program": "our DFT code", "energy_above_hull_meV_per_atom": 0, "magnetic_order": "ferromagnetic", "kind_of_order_is_decided_in_this_method": false}, "notes_on_the_results": {"notes": ["The remaining notes are on the crystal's structure and ground state.", "The magnetic order is undecided, since the lowest states are too close to rank with confidence.", "The gap depends on the order: in r²SCAN+U and on the same k-points, another state, with opposed spins and no net moment, has a gap that is 0.19 eV wider.", "The electrons with a U may settle in several states, and this is the lowest that a search found in this cell.", "In our tests on oxides of tetravalent or pentavalent Cr, so narrow a gap in r²SCAN with a U was typically a quarter of HSE06's. So it may be several times too narrow, though the only one that we could set against measurement was too wide."]}, "run_times": {"this_property": ["Our DFT code, r²SCAN+U single point with density of states, 2 runs (26 atoms, 120 k-points, 560-point k-mesh for the density of states, spin-polarised): 4.1 to 4.2 min each on 16 vCPUs (AMD EPYC).", "Of these, the runs added for the analysis of the shells (methods run: r²SCAN+U) used 67 vCPU-minutes.", "Of these, the runs added for the analysis of the band edges (methods run: r²SCAN+U) used 65 vCPU-minutes.", "A calculation may also rest on runs that weren't added for it."]}}